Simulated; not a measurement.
{"formula": "K3TlCu2F9", "space_group": "C2", "property": "magnetic ground state among collinear orders", "method": {"name": "r²SCAN+U (U = 3 eV on Cu)", "program": "dft", "known_error": "It can choose the wrong order, or give one to a crystal that really has none, and on three antiferromagnets of divalent Cu in our tests, r²SCAN with a U made the strongest coupling 1.3 to 1.9 times the measured one. Its competing phases and elements may have used any of our builds. Put on one zero, their energies agreed within 0.13 meV per atom in nine of ten, but about one magnetic run in fifty ended in another state."}, "notes": ["The moments are spins alone, and a site's is that within a sphere whose radius is about 0.4 of its atom's shortest bond.", "A label such as F5 counts that element's sites, in the structure's order.", "The values with spin–orbit coupling rest on a further run, with no atom moved and the spins started along c. All the others leave it out.", "In our tests on five chlorides and bromides, the gap in r²SCAN with a U was up to 1.5 eV too narrow. We have tested no fluoride, whose gap may be several eV too narrow.", "Where Cu is beyond divalent, the gap and the moments can be false: r²SCAN with a U gave both to LaCuO₃, whose films are paramagnetic metals (Wang et al., arXiv:2504.07369, 2025).", "With a U, an order of the d orbitals can distort a crystal far more than it really does."], "caution": "Some of these results are doubtful; see the notes after them.", "values": {"magnetic_order": "antiferromagnetic", "kind_of_order_is_decided_in_this_method": true, "net_moment_μB_per_formula_unit": 0.0, "site_moments_μB": {"Tl": [0.16, -0.16], "Cu": [0.74, -0.74], "F5": [0.05, -0.05], "F3": [0.07, -0.07]}, "with_spin_orbit": {"sizes_of_spin_moments_μB": {"Tl": 0.16, "Cu": 0.73}}, "without_it_on_the_same_k_points": {"sizes_of_spin_moments_μB": {"Tl": 0.16, "Cu": 0.74}}, "list_of_orders": [{"order": "the ground state's order (spins opposed in all of the Cu–Cu pairs at 3.99 Å, all at 4.17 Å and none at 6.26 Å)", "energy_meV_per_magnetic_atom": -7.0}, {"order": "spins opposed in all of the Cu–Cu pairs at 3.99 Å, half at 4.17 Å and half at 6.26 Å", "energy_meV_per_magnetic_atom": -1.4}, {"order": "parallel spins", "energy_meV_per_magnetic_atom": 0}, {"order": "spins opposed in none of the Cu–Cu pairs at 3.99 Å, half at 4.17 Å and half at 6.26 Å", "energy_meV_per_magnetic_atom": 7.7}]}, "structure": {"cell": {"a": 9.968, "b": 5.971, "c": 7.626, "beta": 91.75}, "sites": [["K", "2a", 0, 0, 0], ["K", "4c", 0.1645, 0.4896, 0.7028], ["Tl", "2b", 0, 0.9849, 0.5], ["Cu", "4c", 0.1661, 0.4959, 0.1531], ["F", "2a", 0, 0.4654, 0], ["F", "4c", 0.0829, 0.7296, 0.2794], ["F", "4c", 0.107, 0.2575, 0.3527], ["F", "4c", 0.1663, 0.0408, 0.7131], ["F", "4c", 0.2494, 0.2662, 0.0241]], "relaxed_in": "r²SCAN+U (U = 3 eV on Cu)", "starting_structure": "a calculated one from the Alexandria database"}, "ground_state": {"method": "r²SCAN+U", "program": "dft", "energy_above_hull_meV_per_atom": 81}, "notes_on_the_results": {"notes": ["By their coarse meshes of k-points, the list's energies can be several meV off.", "The crystal's relaxation began in space group P-3m1 with 15 atoms in the primitive cell, and didn't keep that symmetry.", "Spins are opposed in all of the Cu–Cu pairs at 3.99 Å and in all at 4.17 Å. The spins form (001) layers 2.3 to 5.3 Å apart, two up and two down. The pairs that F bridges at over 140° are Cu–F–Cu at 3.99 Å (170°) and 4.17 Å (174°), all opposed.", "This is the lowest state found from 11 collinear starts. The list's distances and energies, per Cu, are from rougher runs with fewer k-points, on the structure relaxed from parallel spins. With the full k-points, and relaxed only where that promised a gain, this state lies 7.0 meV per Cu below parallel spins. Relaxing this order promised next to no gain, so its structure is the one to which the parallel start relaxed. The list leaves out further states, from +19.0 up.", "The electrons with a U may settle in several states, and this is the lowest that a search found in this cell. The orbitals with a U have less symmetry than the starting structure, and the atoms were free to follow. A run that starts from free atoms' orbitals, with high parallel spins, ends instead in a metal. That lies 9 meV per atom above the lowest state that a search of the orbitals finds, with both on a starting guess that a learned potential had relaxed and DFT hadn't."]}}